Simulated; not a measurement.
{"formula": "CaAl2", "space_group": "Fd-3m", "property": "relaxed structure and ground state", "method": {"name": "vdW-DF3-opt2", "program": "VASP 6.6.1", "in_general": "The crystal is relaxed with density functional theory in VASP, a plane-wave PAW code, using vdW-DF3-opt2, a nonlocal van der Waals functional, with spin. DFT starts from a learned potential's guess (PET-MAD or PET-OMat) where that lies near the starting structure, and from the starting structure too where the guess goes far. A few collinear magnetic orders are tried wherever a moment survives, and the relaxation keeps the starting symmetry unless such an order lowers it. All this is at 0 K, for perfectly ordered crystals, without zero-point energy, spin–orbit coupling or a Hubbard U. VASP gives the energies, forces and stresses, and our own optimiser moves the atoms and the cell, with the stress corrected for the finite cutoff."}, "values": {"volume_Å3_per_atom": 20.91, "density_g_per_cm3": 2.49, "formation_energy_eV_per_atom": -0.372, "band_gap_eV": 0.0, "magnetic_order": "none"}, "structure": {"origin_choice": 2, "cell": {"a": 7.947}, "sites": [["Ca", "8a", 0.125, 0.125, 0.125], ["Al", "16d", 0.5, 0.5, 0.5]], "relaxed_in": "vdW-DF3-opt2", "starting_structure": "a measured one from the Crystallography Open Database", "before_relaxation": {"space_group": "Fd-3m", "origin_choice": 2, "cell": {"a": 8.02}, "sites": [["Ca", "8a", 0.125, 0.125, 0.125], ["Al", "16d", 0.5, 0.5, 0.5]]}}, "measured": ["Measured at an unlisted temperature: a = 8.020 Å (Zeitschrift für Kristallographie 100, 540, 1939; COD 1010450). Cells that old were often given in kX units, and so may be 0.2% too short. The relaxed volume is 2.7% smaller."], "notes_on_the_results": {"notes": ["Relaxed CaAl₂: space group Fd-3m, 6 atoms in the primitive cell, 20.91 Å³ per atom, 2.49 g/cm³", "Neighbours: Ca has 12 Al at 3.29 Å and 4 Ca at 3.44 Å. Al has 6 Al at 2.81 Å and 6 Ca at 3.29 Å [icosahedron].", "Formation energy: −0.372 eV per atom, from fcc Ca (space group Fm-3m) and fcc Al (space group Fm-3m).", "Magnetism: no moments survive from a start with parallel spins.", "Band gap (vdW-DF3-opt2): none, so it is a metal. The density of states at the Fermi level, averaged over about 0.1 eV, is 0.47 per eV per atom."]}, "run_times": {"this_calculation": ["VASP, vdW-DF3-opt2 single point, 2 runs (6 atoms): 14 s (4×4×4 k-mesh, spin-polarised, light settings) and 26 s (7×7×7 k-mesh) on 16 vCPUs (AMD EPYC).", "The learned potential PET-OMat, finite-difference Hessian to precondition DFT's relaxation (6 atoms): 8 s on 4 vCPUs (AMD EPYC).", "VASP, vdW-DF3-opt2 relaxation (6 atoms, 6×6×6 k-mesh, 3 steps): 38 s on 16 vCPUs (AMD EPYC).", "VASP, vdW-DF3-opt2 single point with band energies (6 atoms, 7×7×7 k-mesh, bands at 45 k-points): 40 s on 16 vCPUs (AMD EPYC).", "Together these used 32 vCPU-minutes."]}}